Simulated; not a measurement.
{"formula": "MoPt4Cu", "space_group": "C2/m", "property": "relaxed structure and formation energy", "method": {"name": "r²SCAN", "program": "our DFT code", "known_error": "On alloys and other crystals with few anions or none in our tests, it missed measured formation enthalpies by 0.05 eV per atom and volumes by 1.5% on average. Its competing phases and elements may have used any of our builds. Put on one zero, their energies agreed within 0.13 meV per atom in nine of ten, but about one magnetic run in fifty ended in another state."}, "notes": ["A learned potential took the relaxation's first steps, and DFT finished it. No distortion of lower symmetry was looked for, except any that an order of spins or orbitals brings, so the crystal may be unstable against one.", "The values with spin–orbit coupling rest on a further run, with no atom moved. All the others leave it out. In our tests on six compounds, our DFT code and VASP differed by 0.01 eV per atom on average in the coupling's effect on the formation energy.", "The hull is built from a list of measured and predicted phases of these elements, in the same method. Most of those were relaxed by a learned potential and then loosely by DFT, which in a few left the potential's cell as it was.", "In our tests the cohesive energies of 22 transition metals missed by 0.4 eV per atom on average, and a compound carries its elements' errors in proportion.", "The states at the Fermi level are averaged over about 0.1 eV.", "A label such as Pt1 counts that element's sites, in the structure's order.", "The formation energy is relative to bcc Mo, fcc Pt and fcc Cu.", "Our list of phases has no other structure of this formula, so none was compared."], "structure": {"cell": {"a": 9.211, "b": 2.745, "c": 7.682, "beta": 114.61}, "sites": [["Mo", "2a", 0, 0, 0], ["Pt", "4i", 0.3341, 0, 0.169], ["Pt", "4i", 0.3391, 0, 0.6652], ["Cu", "2c", 0, 0, 0.5]], "relaxed_in": "r²SCAN", "before_relaxation": {"source": "a calculated one from the Alexandria database", "space_group": "C2/m", "cell": {"a": 9.292, "b": 2.759, "c": 7.798, "beta": 114.75}, "sites": [["Mo", "2a", 0, 0, 0], ["Pt", "4i", 0.3337, 0, 0.1687], ["Pt", "4i", 0.3386, 0, 0.6659], ["Cu", "2c", 0, 0, 0.5]]}}, "values": {"formation_energy_eV_per_atom": -0.221, "energy_above_hull_meV_per_atom": 65, "cohesive_energy_eV_per_atom": 5.6, "band_gap_eV": 0.0, "states_at_fermi_level_per_eV_per_atom": 0.67, "unenhanced_sommerfeld_coefficient_mJ_per_K2_per_mol_of_atoms": 1.57, "density_g_per_cm3": 17.67, "volume_Å3_per_atom": 14.72, "magnetic_order": "none", "formation_energy_with_spin_orbit_eV_per_atom": -0.207, "band_gap_with_spin_orbit_eV": 0.0, "states_at_fermi_level_with_spin_orbit_per_eV_per_atom": 0.71, "dimensions_of_bonding": 3, "is_polar": false, "nearest_neighbours_Å": {"Pt–Cu": 2.69, "Mo–Pt": 2.74}, "neighbours": {"Mo": "10 Pt (4 at 2.74, 4 at 2.75 and 2 at 2.80 Å) and 2 Mo at 2.75 Å [cuboctahedron]", "Pt1": "2 Cu at 2.73 Å, 7 Pt at 2.74 to 2.78 Å and 3 Mo (2 at 2.75 and 1 at 2.80 Å) [cuboctahedron]", "Pt2": "3 Cu (2 at 2.69 and 1 at 2.84 Å), 7 Pt (1 at 2.74, 4 at 2.75 and 2 at 2.78 Å) and 2 Mo at 2.74 Å [cuboctahedron]", "Cu": "10 Pt (4 at 2.69, 4 at 2.73 and 2 at 2.84 Å) and 2 Cu at 2.75 Å [cuboctahedron]"}, "shortest_distances_of_other_pairs_Å": {"Mo–Cu": 3.84}, "lowest_mixture_of_other_formulas": [{"formula": "MoPt6Cu", "space_group": "P4/mmm", "share_of_atoms": 0.444, "formation_energy_eV_per_atom": -0.263, "structure_is_by_analogy": true}, {"formula": "MoPt2", "space_group": "Immm", "share_of_atoms": 0.333, "formation_energy_eV_per_atom": -0.387, "structure_is_from": "the Materials Project"}, {"formula": "PtCu", "space_group": "R-3m", "share_of_atoms": 0.222, "formation_energy_eV_per_atom": -0.184, "structure_is_from": "the Materials Project"}], "energy_above_that_mixture_meV_per_atom": 65}, "notes_on_the_results": {"notes": ["No lower state came from starting with parallel or opposed spins."]}, "run_times": {"relaxation_and_ground_state": ["The learned potential PET-MAD, first guess at the structure, which DFT may not use (6 atoms): 14 s on 4 vCPUs (AMD EPYC).", "Our DFT code, r²SCAN single point, 8 runs (6 atoms): from 10 s (400 k-points, light settings) to 22 s (972 k-points) on 4 vCPUs (AMD EPYC), summing to 2.1 min.", "Our DFT code, r²SCAN single point, 4 runs (12 atoms, spin-polarised, light settings): from 13 s (200 k-points) to 21 s (216 k-points) on 16 vCPUs (AMD EPYC), summing to 64 s.", "Our DFT code, r²SCAN relaxation (6 atoms, 432 k-points, 6 steps): 11 s on 16 vCPUs (AMD EPYC).", "Our DFT code, r²SCAN single point with band energies (6 atoms, 576 k-points, bands at 614 k-points): 13 s on 16 vCPUs (AMD EPYC).", "Our DFT code, r²SCAN single point with density of states (6 atoms, 240 k-points, 1,920-point k-mesh for the density of states): 10 s on 16 vCPUs (AMD EPYC).", "Our DFT code, r²SCAN+SOC single point with density of states (6 atoms, 240 k-points, 1,920-point k-mesh for the density of states): 33 s on 16 vCPUs (AMD EPYC).", "Together these used 44 vCPU-minutes."]}}